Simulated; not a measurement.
{"formula": "Nb3Cl8", "space_group": "P-3m1", "property": "surface energy and band edges", "of": {"face": "(0 0 0 1)", "termination": "3 Cl, with Cl at 0.30 Å beneath it as cut"}, "method": {"name": "r²SCAN+rVV10 on a slab, with HSE06 for the band edges that are marked so", "program": "dft", "known_error": "Magnets with a gap are untested, and on ten faces of other crystals ionisation energies were on average 0.8 eV too low in r²SCAN and 0.4 eV off in HSE06, and up to 1.7 and 1.1 too low."}, "notes": ["The slab was started in the crystal's magnetic order, and no other was tried at the face.", "Layers, chains or molecules can stay where the learned potential left them, with forces under the limit, so the outer atoms' moves are unsure.", "The cut breaks no bond between nearest neighbours.", "The slab's atoms weren't shaken in DFT, so any distortion that orders the orbitals at the face may have been missed. In our tests with a U on six faces whose ions have a choice of orbitals, shaking lowered two surface energies, by 12 and 23%.", "The slab is bare and stoichiometric. A learned potential (PET-OMat) chose its cut and starting positions, from which r²SCAN+rVV10 relaxed it, with its middle held. A reconstruction may have been missed.", "The remaining notes are on the crystal's structure and ground state.", "r²SCAN+rVV10 can choose the wrong magnetic order, or give one to a crystal that really has none."], "caution": "The crystal's structure or ground state is in some doubt; see the notes after the results.", "values": {"surface_energy_J_per_m2": 0.13, "cleavage_energy_meV_per_A2": 16.5, "ionisation_energy_eV": 4.91, "electron_affinity_eV": 4.41, "ionisation_energy_hse06_eV": 5.17, "electron_affinity_hse06_eV": 4.06, "gap_at_face_eV": 0.5, "tensile_surface_stress_averaged_over_directions_N_per_m": 0.0, "outer_atoms_move_out_from_slab_middle_A": {"Cl": 0.01}}, "structure": {"cell": {"a": 6.74, "c": 12.266}, "sites": [["Nb", "6i", 0.4714, 0.5286, 0.2465], ["Cl", "2d", "1/3", "2/3", 0.0971], ["Cl", "2d", "1/3", "2/3", 0.6437], ["Cl", "6i", 0.1643, 0.8357, 0.8636], ["Cl", "6i", 0.168, 0.832, 0.3804]], "relaxed_in": "r²SCAN+rVV10", "starting_structure": "a calculated one from the Materials Project", "slab": {"atoms": 44, "thickness_A": 24.5, "surface_cell": {"a": 6.74, "b": 6.74, "gamma": 120.0}}}, "ground_state": {"method": "r²SCAN+rVV10", "program": "dft", "energy_above_hull_meV_per_atom": 0, "magnetic_order": "antiferromagnetic", "kind_of_order_is_decided_in_this_method": false}, "notes_on_the_results": {"notes": ["Another cut of this face gives 0.14 J/m².", "The remaining notes are on the crystal's structure and ground state.", "The magnetic order is undecided, since the lowest states are too close to rank with confidence.", "The gap depends on the order: in r²SCAN+rVV10 and on the same k-points, another state, with a net moment of 1.0 μB per formula unit, has a gap that is 0.12 eV narrower.", "In r²SCAN+rVV10, a gap as narrow as this crystal's is often half the real one, or less."]}, "run_times": {"this_property": ["The learned potential PET-OMat, first guess at the structure, which DFT may not use (22 atoms): 8 s on 4 vCPUs (AMD EPYC).", "The learned potential PET-OMat, screening and relaxations of candidate slabs, 2 runs: 4.8 min (at most 96 atoms, 11 faces) and 5.0 min (at most 200 atoms, 1 face) on 16 vCPUs (AMD EPYC).", "r²SCAN+rVV10 relaxation in a fixed cell, 4 runs (16 k-points, spin-polarised, cell with vacuum): from 17 s (22 atoms, 4 steps) to 24 s (44 atoms, 2 steps) on 16 vCPUs (AMD EPYC), summing to 80 s.", "r²SCAN+rVV10 single point, 5 runs (spin-polarised): from 12 s (22 atoms, 25 k-points, cell with vacuum) to 35 s (44 atoms, 25 k-points, cell with vacuum) on 16 vCPUs (AMD EPYC), summing to 1.7 min.", "r²SCAN+rVV10 single point, 2 runs (22 atoms, 9 k-points, spin-polarised, cell with vacuum): 23 to 26 s each on 4 vCPUs (AMD EPYC).", "r²SCAN+rVV10 single point with band energies, 3 runs (spin-polarised): from 13 s (22 atoms, 75 k-points, bands at 1 k-point) to 52 s (44 atoms, 25 k-points, bands at 7 k-points, cell with vacuum) on 16 vCPUs (AMD EPYC), summing to 1.8 min.", "r²SCAN+rVV10 single point with band energies (22 atoms, 18 k-points, bands at 1 k-point, spin-polarised): 19 s on 4 vCPUs (AMD EPYC).", "HSE06 single point with band energies (22 atoms, 18 k-points, bands at 2 k-points, spin-polarised): 82 s on 16 vCPUs (AMD EPYC).", "HSE06 single point, 2 runs (22 atoms, 9 k-points, spin-polarised, cell with vacuum): 64 to 70 s each on 16 vCPUs (AMD EPYC).", "Together these used 4.9 vCPU-hours.", "These runs were for 2 cuts of its faces together."]}}